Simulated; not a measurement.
{"material": "amorphous Zn₀.₈Ta₀.₂O₁.₃ on monolayer WS₂", "family": "amorphous insulators on monolayer channels", "design": {"channel": "WS2", "host": "Zn", "guest": "Ta", "share": 0.2, "nitrogen": 0}, "what": "one periodic stack of amorphous Zn₀.₈Ta₀.₂O₁.₃ and monolayer WS₂, with two interfaces", "formula": "Ta12W12Zn48H8O82S24", "method": "A stack is periodic, with one perfect trigonal prismatic sheet of 12 formula units between the two faces of a film of the insulator. The film was melted and quenched alone by the learned potential PET-MAD, with every mass set to 25 u, and four hydrogens on each face, which extra anions balance (two H₂O in an oxide). Restraints kept it within 21 Å, the anions apart, and each hydrogen on an anion near its face. That potential, with D3's dispersion, laid the sheet on the film and set the stack's height. Then r²SCAN+rVV10 relaxed its atoms for up to about eight steps at Γ, and r²SCAN at one other k-point lined up the sheet and the film's middle by the potentials at their atoms. The insulator's edges are medians over 6 cells of the glass alone, which PET-MAD quenched and r²SCAN relaxed. They are from PBE0 with 1/ε∞ of exact exchange, in one snapshot of PET-MAD's zero-point and 300 K vibrations. The sheet is cut from the 2H crystal, as r²SCAN+rVV10 relaxes that. Its edges are the free sheet's in HSE06, each moved as spin–orbit coupling moves r²SCAN's. The code is our DFT code, but for the crystal, the spin–orbit shifts and the glass's ε∞, which are VASP's.", "check_against_measurements": {"summary": "This method failed its check, against 20 barriers for holes by photoemission on MoS₂ and WS₂ of one or more layers. A change of insulator was 1.31 eV off (root mean square), where 0.5 was allowed and predicting no change gives 1.28. The values were 1.0 eV off, and the worst, one each of TiO₂ and ZnO, 2.5 eV. Three changes of channel on silica were 0.95 eV off, against 0.57. Six conduction edges by internal photoemission were from 0.4 eV too low to 1.4 eV too high. These figures are from before hydrogen was tethered to the anions in the melt. The channel's gap, which the barrier for electrons subtracts, is unchecked, as are the density, the permittivity and the bonds.", "properties": {}}, "caveats": ["The barriers rest on the dipoles of the film's faces, which the potential and the assumed amount of hydrogen set, and the standard errors leave that out. The potential feels no long-range field, and nothing keeps a film unpolarised. So a stack's barriers are for the film's middle, between faces whose own can differ by 2 eV. An insulator that is grown on a sheet may meet it quite differently, and its screening of the sheet's gap isn't included.", "A stack has a gap if r²SCAN gives it over 0.3 eV at its one k-point. The others are averaged in, and the mean is unsound if they are the majority.", "By our own rule, a cell is partly crystallised if its cations' strongest Bragg peak is over half a perfect crystal's. Glassy ones have 0.15 to 0.4 of it, and some lie between.", "The hybrid's gaps of these glasses can miss those of real films by about 2 eV either way. Silica's is 9.9 eV against a measured 8.9 (Afanas'ev and Stesmans, 2000).", "The quick quench leaves defects in some films, such as molecules of water, or silicon with under four anions."], "this_stack": {"electron_barrier_ev": 0.659, "hole_barrier_ev": 1.52, "r2scan_gap_at_one_k_point_ev": 2.414}, "mean_of_all_stacks": {"electron_barrier_ev": 0.797, "hole_barrier_ev": 1.379, "percent_with_a_gap": 100.0}, "partly_crystallised": false, "strongest_bragg_peak_of_the_cations": 0.315, "closest_pair_across_without_hydrogen": {"atoms": "S–O", "angstrom": 2.89}, "hydrogens_on_no_anion": 0, "quench_ps": 15.9, "structure_from_learned_potential": {"lattice_angstrom": [[10.97, 0.0, 0.0], [-5.485, 9.5, 0.0], [0.0, 0.0, 25.446]], "sites_fractional": [["W", 0.1543, 0.6425, 0.0531], ["S", 0.8196, 0.3072, 0.9924], ["S", 0.8186, 0.3064, 0.1136], ["W", 0.3205, 0.9752, 0.0531], ["S", 0.9872, 0.6432, 0.9924], ["S", 0.9872, 0.6412, 0.1148], ["W", 0.1541, 0.1417, 0.0533], ["S", 0.8208, 0.8086, 0.9921], ["S", 0.8193, 0.8071, 0.1148], ["W", 0.3223, 0.4748, 0.0534], ["S", 0.9864, 0.1405, 0.9924], ["S", 0.9874, 0.1423, 0.1148], ["W", 0.4874, 0.8079, 0.0533], ["S", 0.1569, 0.4756, 0.9924], ["S", 0.1544, 0.4759, 0.1137], ["W", 0.4875, 0.3075, 0.0529], ["S", 0.1528, 0.9745, 0.992], ["S", 0.1537, 0.9753, 0.1149], ["W", 0.6534, 0.641, 0.0533], ["S", 0.3201, 0.3077, 0.9916], ["S", 0.322, 0.3079, 0.1142], ["W", 0.8199, 0.9743, 0.0538], ["S", 0.4873, 0.6413, 0.9918], ["S", 0.4869, 0.6413, 0.115], ["W", 0.6517, 0.1396, 0.0529], ["S", 0.3207, 0.8082, 0.9918], ["S", 0.3209, 0.8089, 0.1142], ["W", 0.8201, 0.4748, 0.0534], ["S", 0.4864, 0.1408, 0.9912], ["S", 0.4868, 0.1416, 0.1147], ["W", 0.9866, 0.8084, 0.0538], ["S", 0.6546, 0.4751, 0.9916], ["S", 0.6536, 0.4743, 0.1148], ["W", 0.9873, 0.3077, 0.0533], ["S", 0.6543, 0.9741, 0.9918], ["S", 0.6535, 0.9751, 0.1149], ["Zn", 0.8592, 0.6098, 0.4536], ["O", 0.9909, 0.5374, 0.5989], ["O", 0.743, 0.8955, 0.3214], ["Zn", 0.5287, 0.1858, 0.6754], ["Zn", 0.1381, 0.4721, 0.2333], ["O", 0.118, 0.0651, 0.5438], ["O", 0.3648, 0.5692, 0.8505], ["O", 0.3711, 0.4848, 0.502], ["O", 0.9566, 0.7093, 0.5185], ["Zn", 0.9382, 0.5624, 0.3377], ["O", 0.9093, 0.9176, 0.2243], ["O", 0.4179, 0.1538, 0.4791], ["O", 0.1866, 0.8418, 0.4365], ["Ta", 0.6804, 0.9284, 0.5055], ["O", 0.3637, 0.466, 0.6098], ["Zn", 0.7191, 0.2965, 0.3675], ["Ta", 0.9848, 0.109, 0.5779], ["O", 0.9471, 0.5895, 0.7329], ["O", 0.0049, 0.9307, 0.3189], ["Zn", 0.2698, 0.7798, 0.2864], ["Zn", 0.4145, 0.5903, 0.6715], ["Zn", 0.8271, 0.5415, 0.5684], ["O", 0.6173, 0.4869, 0.7568], ["O", 0.6012, 0.2661, 0.2582], ["Zn", 0.0953, 0.6391, 0.7929], ["O", 0.0393, 0.3047, 0.4253], ["O", 0.8706, 0.0913, 0.5119], ["O", 0.4813, 0.9261, 0.7676], ["O", 0.5819, 0.0771, 0.3423], ["O", 0.6534, 0.5493, 0.5732], ["O", 0.1941, 0.8269, 0.7635], ["Zn", 0.1196, 0.6921, 0.5468], ["Zn", 0.6776, 0.0097, 0.6408], ["O", 0.8757, 0.7124, 0.6528], ["O", 0.7701, 0.0869, 0.2524], ["O", 0.3219, 0.1791, 0.2634], ["Zn", 0.679, 0.0718, 0.7625], ["O", 0.2781, 0.8985, 0.5442], ["O", 0.4558, 0.3637, 0.8336], ["O", 0.2057, 0.4711, 0.308], ["O", 0.1039, 0.2754, 0.8807], ["Zn", 0.5932, 0.9472, 0.2899], ["O", 0.3294, 0.3492, 0.3953], ["Zn", 0.1618, 0.4432, 0.7409], ["O", 0.2075, 0.0169, 0.8271], ["O", 0.9787, 0.6875, 0.8428], ["O", 0.6193, 0.6854, 0.6732], ["O", 0.4393, 0.7565, 0.3047], ["Zn", 0.8349, 0.3928, 0.6993], ["Zn", 0.3667, 0.9455, 0.4722], ["O", 0.0886, 0.172, 0.6425], ["Zn", 0.7336, 0.8204, 0.7332], ["O", 0.1181, 0.9868, 0.7034], ["Zn", 0.7334, 0.7365, 0.6064], ["Zn", 0.6848, 0.547, 0.6834], ["O", 0.9962, 0.4795, 0.8964], ["Zn", 0.9697, 0.1067, 0.439], ["O", 0.8099, 0.5866, 0.2897], ["Zn", 0.168, 0.4739, 0.8761], ["O", 0.9604, 0.5326, 0.4151], ["O", 0.849, 0.9275, 0.5941], ["O", 0.098, 0.0305, 0.4316], ["Zn", 0.5744, 0.5593, 0.5039], ["Zn", 0.1647, 0.6513, 0.4305], ["O", 0.8934, 0.7932, 0.7601], ["O", 0.6538, 0.4755, 0.4583], ["Ta", 0.025, 0.7844, 0.7], ["Zn", 0.9002, 0.3385, 0.58], ["O", 0.1174, 0.75, 0.3333], ["O", 0.3129, 0.7996, 0.8603], ["O", 0.0782, 0.1859, 0.7674], ["O", 0.5307, 0.9267, 0.4656], ["Zn", 0.6248, 0.287, 0.4822], ["O", 0.9285, 0.9771, 0.8581], ["O", 0.8512, 0.1687, 0.6154], ["O", 0.4048, 0.9691, 0.2647], ["O", 0.3949, 0.1925, 0.6136], ["O", 0.1891, 0.6674, 0.2251], ["Ta", 0.4718, 0.5232, 0.7948], ["O", 0.7691, 0.0083, 0.711], ["Zn", 0.0364, 0.34, 0.3487], ["O", 0.6729, 0.7601, 0.5039], ["O", 0.0793, 0.4632, 0.8047], ["Zn", 0.4939, 0.3928, 0.6051], ["O", 0.451, 0.4801, 0.2923], ["O", 0.6014, 0.7108, 0.7891], ["Zn", 0.5341, 0.4469, 0.3978], ["Zn", 0.2249, 0.1165, 0.6505], ["Zn", 0.8128, 0.593, 0.7891], ["O", 0.5575, 0.3162, 0.3529], ["Zn", 0.9953, 0.868, 0.8273], ["Zn", 0.8831, 0.367, 0.8364], ["O", 0.4104, 0.1929, 0.7393], ["O", 0.7243, 0.2246, 0.4347], ["O", 0.9059, 0.7645, 0.4022], ["Ta", 0.399, 0.591, 0.3392], ["Zn", 0.6502, 0.0359, 0.4048], ["Zn", 0.6105, 0.4482, 0.2875], ["O", 0.5946, 0.9237, 0.5705], ["Ta", 0.0944, 0.8888, 0.3732], ["O", 0.4886, 0.1223, 0.8375], ["O", 0.2819, 0.6356, 0.7032], ["O", 0.0866, 0.3276, 0.558], ["O", 0.6707, 0.2407, 0.7421], ["O", 0.5655, 0.6361, 0.3806], ["O", 0.7723, 0.9641, 0.4259], ["Zn", 0.2191, 0.1316, 0.7577], ["O", 0.4908, 0.992, 0.657], ["Zn", 0.7502, 0.8, 0.3867], ["Zn", 0.1264, 0.5824, 0.6536], ["Zn", 0.9532, 0.1778, 0.6913], ["Ta", 0.8929, 0.0221, 0.2792], ["O", 0.2953, 0.6015, 0.3991], ["Ta", 0.3492, 0.9326, 0.8131], ["O", 0.7381, 0.4093, 0.8271], ["Ta", 0.2566, 0.5011, 0.5541], ["Ta", 0.4518, 0.1293, 0.3041], ["O", 0.1717, 0.5729, 0.5016], ["Zn", 0.3133, 0.0968, 0.5468], ["O", 0.6788, 0.3825, 0.6539], ["O", 0.2948, 0.0517, 0.357], ["Zn", 0.2429, 0.4275, 0.4394], ["Ta", 0.9824, 0.1521, 0.8325], ["O", 0.1699, 0.7882, 0.6592], ["O", 0.8807, 0.3626, 0.3237], ["O", 0.2955, 0.6652, 0.5941], ["O", 0.0431, 0.1894, 0.3068], ["Zn", 0.3059, 0.1752, 0.4209], ["O", 0.0018, 0.375, 0.6933], ["O", 0.8202, 0.1682, 0.8213], ["O", 0.9423, 0.4054, 0.2143], ["Zn", 0.3534, 0.8379, 0.7029], ["Zn", 0.0614, 0.8995, 0.4938], ["Zn", 0.8874, 0.7635, 0.2634], ["Zn", 0.7832, 0.2735, 0.2551], ["Ta", 0.5582, 0.2863, 0.7951], ["O", 0.2015, 0.3455, 0.2116], ["Zn", 0.9149, 0.3648, 0.4608], ["O", 0.3452, 0.4508, 0.7398], ["O", 0.8027, 0.375, 0.5235], ["Zn", 0.2508, 0.3089, 0.2828], ["Zn", 0.4008, 0.8765, 0.5926], ["H", 0.9392, 0.4908, 0.2089], ["H", 0.1293, 0.2659, 0.1928], ["H", 0.2426, 0.7161, 0.1942], ["H", 0.3509, 0.2026, 0.2272], ["H", 0.9734, 0.6409, 0.876], ["H", 0.3914, 0.6683, 0.8522], ["H", 0.2362, 0.0818, 0.8563], ["H", 0.9534, 0.4355, 0.9294]]}, "structure_after_r2scan": {"lattice_angstrom": [[10.97, 0.0, 0.0], [-5.485, 9.5, 0.0], [0.0, 0.0, 25.446]], "sites_fractional": [["W", 0.1494, 0.6243, 0.0518], ["S", 0.8147, 0.2885, 0.9904], ["S", 0.8134, 0.2871, 0.1126], ["W", 0.3158, 0.9572, 0.0515], ["S", 0.9825, 0.6266, 0.9912], ["S", 0.9822, 0.6235, 0.1139], ["W", 0.1497, 0.1238, 0.0519], ["S", 0.8162, 0.7905, 0.9903], ["S", 0.8145, 0.7891, 0.1139], ["W", 0.3176, 0.4566, 0.0519], ["S", 0.982, 0.1224, 0.9904], ["S", 0.9828, 0.1239, 0.1138], ["W", 0.4831, 0.7894, 0.0516], ["S", 0.1523, 0.4579, 0.9907], ["S", 0.1501, 0.4577, 0.1127], ["W", 0.4832, 0.2894, 0.0512], ["S", 0.1483, 0.9568, 0.9901], ["S", 0.1501, 0.9577, 0.1139], ["W", 0.6495, 0.623, 0.0518], ["S", 0.3162, 0.2896, 0.9897], ["S", 0.3183, 0.2899, 0.1131], ["W", 0.8157, 0.9564, 0.0523], ["S", 0.4834, 0.623, 0.9899], ["S", 0.483, 0.623, 0.1138], ["W", 0.6476, 0.1213, 0.0512], ["S", 0.3161, 0.7899, 0.99], ["S", 0.3171, 0.7912, 0.1127], ["W", 0.8157, 0.4566, 0.0519], ["S", 0.4817, 0.1223, 0.9893], ["S", 0.4826, 0.123, 0.1133], ["W", 0.9822, 0.7912, 0.0526], ["S", 0.6502, 0.4569, 0.9898], ["S", 0.6491, 0.4559, 0.1135], ["W", 0.9826, 0.2896, 0.0517], ["S", 0.6495, 0.9552, 0.9898], ["S", 0.6484, 0.9562, 0.1137], ["Zn", 0.8618, 0.6112, 0.4532], ["O", 0.9892, 0.5426, 0.5995], ["O", 0.7511, 0.8985, 0.3238], ["Zn", 0.5257, 0.1933, 0.6761], ["Zn", 0.1375, 0.468, 0.2346], ["O", 0.1201, 0.0717, 0.543], ["O", 0.3625, 0.5768, 0.8506], ["O", 0.3712, 0.4836, 0.5037], ["O", 0.9577, 0.7142, 0.5182], ["Zn", 0.9416, 0.5634, 0.3385], ["O", 0.9078, 0.9153, 0.225], ["O", 0.4202, 0.1568, 0.4805], ["O", 0.1924, 0.845, 0.4377], ["Ta", 0.692, 0.9324, 0.5104], ["O", 0.3647, 0.47, 0.6118], ["Zn", 0.7232, 0.2956, 0.3659], ["Ta", 0.9856, 0.1169, 0.5729], ["O", 0.9441, 0.5981, 0.7326], ["O", 0.013, 0.9311, 0.3177], ["Zn", 0.2742, 0.7797, 0.2881], ["Zn", 0.4142, 0.6016, 0.6713], ["Zn", 0.8268, 0.5473, 0.5672], ["O", 0.6184, 0.4985, 0.7573], ["O", 0.6034, 0.2653, 0.2589], ["Zn", 0.0946, 0.6456, 0.7916], ["O", 0.0451, 0.3107, 0.4258], ["O", 0.8755, 0.1153, 0.5096], ["O", 0.4789, 0.9364, 0.7678], ["O", 0.5841, 0.0756, 0.3445], ["O", 0.6563, 0.5597, 0.5731], ["O", 0.1918, 0.8357, 0.7657], ["Zn", 0.1183, 0.6963, 0.5469], ["Zn", 0.6715, 0.0135, 0.6414], ["O", 0.8784, 0.7315, 0.6518], ["O", 0.7748, 0.089, 0.2537], ["O", 0.3216, 0.1749, 0.265], ["Zn", 0.6771, 0.0802, 0.7624], ["O", 0.2761, 0.9021, 0.5455], ["O", 0.4548, 0.3733, 0.8332], ["O", 0.2094, 0.4722, 0.3089], ["O", 0.1023, 0.2761, 0.8794], ["Zn", 0.5986, 0.9487, 0.2915], ["O", 0.3339, 0.3512, 0.3955], ["Zn", 0.1609, 0.4476, 0.7405], ["O", 0.2082, 0.0303, 0.828], ["O", 0.9789, 0.6943, 0.8432], ["O", 0.6207, 0.6973, 0.6728], ["O", 0.4456, 0.7575, 0.305], ["Zn", 0.8339, 0.4021, 0.6998], ["Zn", 0.3714, 0.9478, 0.4741], ["O", 0.071, 0.1575, 0.641], ["Zn", 0.7339, 0.8298, 0.7344], ["O", 0.1235, 0.9962, 0.7045], ["Zn", 0.7337, 0.7482, 0.6065], ["Zn", 0.6859, 0.5598, 0.6841], ["O", 0.9963, 0.4806, 0.8964], ["Zn", 0.9747, 0.1119, 0.4369], ["O", 0.8117, 0.5856, 0.2906], ["Zn", 0.1663, 0.475, 0.8746], ["O", 0.9649, 0.5343, 0.4161], ["O", 0.8339, 0.9268, 0.5747], ["O", 0.1019, 0.0336, 0.4313], ["Zn", 0.5757, 0.5612, 0.5031], ["Zn", 0.169, 0.6534, 0.4304], ["O", 0.894, 0.8023, 0.7607], ["O", 0.6569, 0.4779, 0.4585], ["Ta", 0.0242, 0.7947, 0.7003], ["Zn", 0.899, 0.3427, 0.5817], ["O", 0.1222, 0.7493, 0.3354], ["O", 0.3179, 0.8138, 0.8619], ["O", 0.076, 0.1949, 0.7659], ["O", 0.5427, 0.9427, 0.4734], ["Zn", 0.6264, 0.2888, 0.4823], ["O", 0.9212, 0.9798, 0.8557], ["O", 0.8472, 0.168, 0.6145], ["O", 0.4104, 0.9687, 0.2659], ["O", 0.394, 0.2003, 0.6143], ["O", 0.1928, 0.6649, 0.2271], ["Ta", 0.4712, 0.5335, 0.7947], ["O", 0.7661, 0.0147, 0.7111], ["Zn", 0.0395, 0.3415, 0.3493], ["O", 0.6648, 0.7587, 0.4963], ["O", 0.078, 0.4701, 0.8037], ["Zn", 0.5002, 0.4024, 0.607], ["O", 0.4525, 0.4778, 0.2926], ["O", 0.5993, 0.7213, 0.7889], ["Zn", 0.5395, 0.4479, 0.3972], ["Zn", 0.2222, 0.1241, 0.6493], ["Zn", 0.812, 0.6023, 0.7903], ["O", 0.5596, 0.3141, 0.3533], ["Zn", 0.9989, 0.8765, 0.8279], ["Zn", 0.8818, 0.3738, 0.8358], ["O", 0.4114, 0.2033, 0.7401], ["O", 0.7271, 0.231, 0.4342], ["O", 0.9102, 0.7679, 0.4026], ["Ta", 0.4035, 0.5919, 0.3393], ["Zn", 0.6515, 0.0384, 0.409], ["Zn", 0.6125, 0.4466, 0.2874], ["O", 0.5887, 0.9116, 0.5743], ["Ta", 0.0982, 0.8904, 0.3734], ["O", 0.4893, 0.1326, 0.8385], ["O", 0.2811, 0.644, 0.7056], ["O", 0.0891, 0.3325, 0.5594], ["O", 0.6705, 0.2506, 0.7422], ["O", 0.5707, 0.6358, 0.3796], ["O", 0.7771, 0.969, 0.4286], ["Zn", 0.2195, 0.1428, 0.7582], ["O", 0.4876, 0.0001, 0.657], ["Zn", 0.7508, 0.8026, 0.3909], ["Zn", 0.1276, 0.5906, 0.6539], ["Zn", 0.948, 0.1841, 0.6897], ["Ta", 0.8964, 0.0225, 0.2802], ["O", 0.3031, 0.6062, 0.3999], ["Ta", 0.3486, 0.9421, 0.8147], ["O", 0.7377, 0.4178, 0.8279], ["Ta", 0.26, 0.5061, 0.555], ["Ta", 0.4547, 0.1283, 0.3052], ["O", 0.181, 0.5836, 0.5036], ["Zn", 0.3167, 0.1024, 0.5475], ["O", 0.6748, 0.3929, 0.6546], ["O", 0.299, 0.0534, 0.3584], ["Zn", 0.2486, 0.4304, 0.4395], ["Ta", 0.9787, 0.1561, 0.8309], ["O", 0.1685, 0.794, 0.6607], ["O", 0.8862, 0.3654, 0.3229], ["O", 0.2961, 0.6665, 0.5975], ["O", 0.0463, 0.1879, 0.3096], ["Zn", 0.3105, 0.1773, 0.4211], ["O", 0.0006, 0.3822, 0.6922], ["O", 0.8184, 0.1754, 0.821], ["O", 0.9439, 0.4068, 0.2126], ["Zn", 0.3528, 0.8467, 0.7037], ["Zn", 0.0653, 0.9029, 0.4928], ["Zn", 0.8868, 0.7634, 0.2655], ["Zn", 0.7868, 0.2751, 0.2543], ["Ta", 0.5575, 0.2955, 0.796], ["O", 0.1988, 0.3389, 0.2132], ["Zn", 0.9154, 0.364, 0.4615], ["O", 0.3455, 0.4572, 0.7397], ["O", 0.8036, 0.3784, 0.5244], ["Zn", 0.2533, 0.3067, 0.2847], ["Zn", 0.4002, 0.8783, 0.5924], ["H", 0.9439, 0.4947, 0.21], ["H", 0.1263, 0.258, 0.1949], ["H", 0.2487, 0.7138, 0.1967], ["H", 0.3449, 0.1929, 0.2281], ["H", 0.9723, 0.6489, 0.8767], ["H", 0.3893, 0.6762, 0.8529], ["H", 0.2376, 0.0963, 0.857], ["H", 0.9536, 0.4331, 0.9288]]}, "definitions": "The barrier for holes is the channel's valence edge less the insulator's, and that for electrons is the insulator's conduction edge less the channel's. By our own rule, the glass's valence edge passes over one filled level for every 20 anions, which in oxides usually puts it 0.2 to 0.7 eV under the highest, and with nitrogen can put it further. Its conduction edge passes over up to as many empty levels that are spread over fewer than ten atoms.", "run_times": ["r²SCAN and HSE06 on the channel in our DFT code, 2 runs (3 to 12 atoms): 22 to 28 s each on 16 vCPUs (AMD EPYC, Intel Xeon).", "melt, quench and vibrations of the glass with PET-MAD, 6 runs (115 atoms): 2,824 to 3,117 s each on 4 vCPUs (AMD EPYC).", "r²SCAN relaxation of the glass in our DFT code, 6 runs (115 atoms): 147 to 1,244 s each on 16 vCPUs (AMD EPYC, Intel Xeon).", "levels of the glass in our DFT code, once with HSE06 and twice with dielectric-dependent PBE0, 6 runs (115 atoms): 307 to 850 s each on 16 vCPUs (AMD EPYC, Intel Xeon).", "melt and quench of the film with PET-MAD, 16 runs (150 atoms): 2,291 to 3,642 s each on 4 vCPUs (AMD EPYC).", "relaxation of the sheet on the film with PET-MAD and D3, 16 runs (186 atoms): 314 to 884 s each on 4 vCPUs (AMD EPYC, Intel Xeon).", "r²SCAN+rVV10 relaxation of the stack in our DFT code, 16 runs (186 atoms): 72 to 226 s each on 16 vCPUs (AMD EPYC, Intel Xeon)."]}